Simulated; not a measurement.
{"fragment": "CH3CCHC(CH3)O", "formula": "C5H7O", "face": "NiAl(110)", "about": "Part of a network of reactions for the thermal atomic layer deposition of NiAl on itself. The slab was cut from the crystal at rev-vdW-DF2's lattice (a = 2.881 Å), and is 6.2 Å thick, with its lowest 50% of atoms held and Al and Ni outermost. In rev-vdW-DF2 it had the lowest surface energy of 8 endings of 5 low-index faces that aren't polar, each in its smallest cell, at chemical potentials midway between those of the film's equilibria with its two neighbouring solids. In rev-vdW-DF2's tests of this slab with Cl, CO and an adatom, a finer k-mesh than the energies' moved an energy of adsorption by up to 0.02 eV (1.2%), a wider cell (where the site was the same) by 0.01 eV (1.1%), and more held layers by 0.04 eV (2.9%), where the percentages are of those energies' mean size.", "method": "Plane-wave PAW DFT. rev-vdW-DF2 made the structures and vibrations, from starts that learned potentials proposed, and r²SCAN+rVV10, optB88-vdW and RPBE are single points on those structures. optB88-vdW is close kin to rev-vdW-DF2, so their agreement shows little, and RPBE has no dispersion, so it binds large fragments too weakly. A star marks what is adsorbed. Each fragment is alone in its cell on a clean face, where a film that grows is crowded and rough. Energies are electronic, with no zero-point energy unless they say so. The slab is Al32Ni32, with its lowest 32 atoms held, in a cell of 0.94 nm² by 22.5 Å, with a dipole correction. Its k-mesh is 2×2 shifted for structures and 3×3 for energies, which are extrapolated from a Gaussian smearing of 0.2 eV. Each energy had a search for lower electronic states. rev-vdW-DF2's also tested for a magnet, and the other methods have spin only where it found one. Free molecules and solids were relaxed in rev-vdW-DF2 too, in cells and meshes of their own, and each method has one cutoff for them and the slab. Atoms count as bonded within 1.22 times the sum of their covalent radii plus 0.1 Å, and hollows of different stacking aren't told apart. Wavenumbers are with the slab held still, so by the reduced mass the stretch of a bond to one of its atoms is too low, by up to about half where that atom is much the lighter.", "search": "The learned potential PET-MAD relaxed 112 starts, which were made by docking it at random sites. It then tried 96 changes to the lowest. Another learned potential relaxed 144 more starts. DFT relaxed 5 of the proposed structures.", "known_errors": ["Against 9 binding energies of H, O and small molecules on Ru, Rh and Ir, derived from measurements, the mean absolute error was 0.33 eV (29% of the mean size) in rev-vdW-DF2, 0.49 (43%) in r²SCAN+rVV10, 0.33 (29%) in optB88-vdW and 0.29 (25%) in RPBE. In rev-vdW-DF2, all of them were too strong. RPBE's error is mostly that of NH₃ and two alkanes, which it binds too weakly or not at all. In rev-vdW-DF2, 7 differences between them of over 0.2 eV (0.61 on average) were 25% off, and 100% had the right sign. So rev-vdW-DF2 missed our pass mark (0.2 eV and 25%, with differences under 50% off and 85% right in sign). Trends between faces are barely tested. No measured case had a halogen, a precursor or a large ligand, or was on Mo or a compound.", "A random 75 early fragments were searched again, about three times as hard and from another seed. In rev-vdW-DF2 that found a state over 0.1 eV lower (3% of a mean formation energy) in 6 of them, by at most 0.8 eV. The larger ones among them had had about 50 to 65 starts on PET-MAD, where later ones have 112."], "formation_energy_eV": {"reaction": "5 CH4(g) + H2O(g) → CH3CCHC(CH3)O* + 7.5 H2(g)", "rev-vdW-DF2": 4.67, "r²SCAN+rVV10": 5.2, "optB88-vdW": 4.55, "RPBE": 6.86, "range": "2.31 eV, 43% of their mean size (0.65 eV without RPBE)", "signs": "agree"}, "in_rev-vdW-DF2": {"bonded": "C to 1 Al and 1 Ni; C to 1 Ni (×2); O to 2 Al", "bonds_to_the_slab_Å": {"C5–Al(s)": [2.02], "C5–Ni(s)": [2.11], "C6–Ni(s)": [2.15], "C8–Ni(s)": [1.96], "O13–Al(s)": [1.91, 1.95]}, "own_bonds_Å": {"C1–C5": 1.51, "C5–C6": 1.41, "C6–C8": 1.5, "C8–C9": 1.52, "C8–O13": 1.48}, "bader_charge_e": -1.99, "bader_charges_e": {"C1": 0.01, "C5": -0.72, "C6": -0.17, "C8": 0.23, "C9": 0.03, "O13": -1.38}, "work_function_eV": {"clean": 4.89, "with_it": 4.32}, "d_band_centre_of_the_bonded_atoms_when_clean_eV": -1.53, "largest_move_of_a_slab_atom_Å": 0.28, "wavenumbers_cm-1": "122 137 161 186 221 233 255 274 316 374 392 458 487 532 567 725 859 910 954 991 1009 1038 1064 1146 1211 1339 1347 1368 1404 1419 1421 1435 2881 2882 2894 2932 2959 2973 3006", "poses_and_their_eV_above_it_on_the_structures_mesh": [["C to 1 Al and 1 Ni; C to 1 Ni (×2); O to 2 Al", 0.0], ["C to 1 Al and 1 Ni; C to 1 Ni (×2); O to 2 Al", 0.07], ["C to 1 Al and 1 Ni; C to 1 Ni (×2); O to 1 Al", 0.09], ["C to 1 Al and 1 Ni; C to 1 Ni; O to 1 Al", 0.16], ["C to 1 Al and 2 Ni; C to 1 Ni; O to 1 Al", 0.25]], "structure_Å": "C1 0.00 0.00 2.68; H2 -0.61 -0.22 3.58; H3 -0.31 1.01 2.35; H4 1.06 0.06 3.00; C5 -0.24 -1.09 1.66; C6 0.45 -2.31 1.85; H7 1.26 -2.35 2.62; C8 -0.21 -3.63 1.61; C9 -1.06 -4.08 2.79; H10 -1.87 -3.35 2.98; H11 -1.53 -5.06 2.59; H12 -0.44 -4.15 3.70; O13 0.84 -4.64 1.37; Al(s) -1.64 -1.21 0.21; Ni(s) 1.01 -1.38 -0.01; Ni(s) -0.94 -3.57 -0.21; Al(s) 0.18 -5.95 0.09; Al(s) 1.91 -3.75 0.06"}, "run_times": ["a search for a fragment's poses with the learned potential PET-MAD (77 atoms): 414 s on 16 vCPUs (AMD EPYC).", "relaxations with a learned potential, and not DFT (77 atoms): 31 s on one shared H100.", "rev-vdW-DF2 relaxation of a slab, 6 runs (64 to 77 atoms): 23 to 114 s each on 16 vCPUs (AMD EPYC).", "rev-vdW-DF2 single point on a slab, with a search for lower electronic states, 3 runs (64 to 77 atoms): 11 to 148 s each on 16 vCPUs (AMD EPYC).", "r²SCAN+rVV10 single point on a slab, with a search for lower electronic states, 2 runs (64 to 77 atoms): 71 to 102 s each on 16 vCPUs (AMD EPYC).", "optB88-vdW single point on a slab, with a search for lower electronic states, 2 runs (64 to 77 atoms): 18 to 38 s each on 16 vCPUs (AMD EPYC).", "RPBE single point on a slab, with a search for lower electronic states, 2 runs (64 to 77 atoms): 17 to 25 s each on 16 vCPUs (AMD EPYC).", "rev-vdW-DF2 force constants of an adsorbate by finite differences in the DFT code, 3 runs (77 atoms): 213 to 410 s each on 16 vCPUs (AMD EPYC)."]}